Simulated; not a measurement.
{"formula": "CeIn3", "space_group": "Pm-3m", "property": "relaxed structure and ground state", "method": {"name": "optB86b-vdW", "program": "VASP 6.6.1", "in_general": "The crystal is relaxed with density functional theory in VASP, a plane-wave PAW code, using optB86b-vdW, a nonlocal van der Waals functional, with spin. DFT starts from a learned potential's guess (PET-MAD or PET-OMat) where that lies near the starting structure, and from the starting structure too where the guess goes far. A few collinear magnetic orders are tried wherever a moment survives, and the relaxation keeps the starting symmetry unless such an order lowers it. All this is at 0 K, for perfectly ordered crystals, without zero-point energy, spin–orbit coupling or a Hubbard U. VASP gives the energies, forces and stresses, and our own optimiser moves the atoms and the cell, with the stress corrected for the finite cutoff.", "caveats": ["A partly filled f shell can have several states, which VASP didn't search, so this one may not be the lowest. We haven't tested this functional against measurements on such crystals."]}, "notes": ["Ce's 4f electrons are in the valence. Functionals often place such levels poorly, and we haven't tested optB86b-vdW on them.", "A partly filled f shell can have several states, which VASP didn't search, so this one may not be the lowest. We haven't tested this functional against measurements on such crystals."], "structure": {"cell": {"a": 4.668}, "sites": [["Ce", "1a", 0, 0, 0], ["In", "3c", 0, 0.5, 0.5]], "relaxed_in": "optB86b-vdW", "starting_structure": "a measured one from the Crystallography Open Database", "before_relaxation": {"space_group": "Pm-3m", "cell": {"a": 4.691}, "sites": [["Ce", "1a", 0, 0, 0], ["In", "3c", 0, 0.5, 0.5]]}}, "values": {"volume_Å3_per_atom": 25.44, "density_g_per_cm3": 7.91, "formation_energy_eV_per_atom": -0.428, "band_gap_eV": 0.0, "magnetic_order": "antiferromagnetic", "net_spin_moment_μB_per_formula_unit": 0.0, "largest_atomic_spin_moment_μB": 0.8}, "measured": ["Measured at an unlisted temperature: a = 4.691 Å (Moshopoulou et al., Acta Crystallographica B, 2006; COD 2100455). The relaxed volume is 1.5% smaller."], "notes_on_the_results": {"notes": ["Relaxed CeIn₃: space group Pm-3m, 4 atoms in the primitive cell, 25.44 Å³ per atom, 7.91 g/cm³", "Neighbours: Ce has 12 In at 3.30 Å [cuboctahedron]. In has 4 Ce at 3.30 Å and 8 In at 3.30 Å [cuboctahedron].", "Formation energy: −0.428 eV per atom, from fcc Ce (space group Fm-3m) and tetragonal In (space group I4/mmm).", "Magnetism: antiferromagnetic, with no net moment. Spins are opposed in 1/3 of the Ce–Ce pairs at 4.67 Å and in 2/3 at 6.60 Å. The spins form alternating (100) layers, 4.7 Å apart. The moments within atomic spheres, whose radii are about 0.4 of each atom's shortest bond and so grow with it, are Ce ±0.80 μB.", "This is the lowest state found from six collinear starts. On the structure relaxed from parallel spins, rougher runs with fewer k-points give the states these energies in meV per Ce, by the share of Ce–Ce pairs that are opposed: parallel, 0; this order (1/3 at 4.67 Å), +1.8; 2/3 at 4.67 Å, +5.1; 5/6 at 4.67 Å, +11.3; all at 4.67 Å, +14.5. With the full k-points, and relaxed only where that promised a gain, this state lies 13.0 meV per Ce below parallel spins. This order promised next to none, so its structure is the one to which the parallel start relaxed. The list leaves out the state without moments, which lies at +49.", "Band gap (optB86b-vdW): none, so it is a metal. The density of states at the Fermi level, averaged over about 0.1 eV, is 1.51 per eV per atom."]}, "run_times": {"this_calculation": ["VASP, optB86b-vdW single point, 7 runs: from 19 s (4 atoms, 256 k-points, light settings) to 4.6 min (8 atoms, 512 k-points, spin-polarised) on 16 vCPUs, summing to 12 min.", "VASP, optB86b-vdW single point (16 atoms, 64 k-points, spin-polarised, light settings): 4.1 min on 32 vCPUs (Intel Xeon).", "The learned potential PET-OMat, finite-difference Hessian to precondition DFT's relaxation, 2 runs (4 atoms): 9 to 10 s each on 4 vCPUs (AMD EPYC).", "VASP, optB86b-vdW relaxation, 2 runs (4 atoms, spin-polarised): 1.7 min (256 k-points, 2 steps) and 5.3 min (1,024 k-points, 3 steps) on 16 vCPUs (Intel Xeon).", "VASP, optB86b-vdW single point with band energies (8 atoms, 512 k-points, bands at 65 k-points, spin-polarised): 8.2 min on 16 vCPUs (Intel Xeon).", "Together these used 9.4 vCPU-hours."]}}